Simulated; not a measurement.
{"formula": "HfWO4", "space_group": "Cmmm", "property": "electric field gradients and quadrupole couplings", "method": {"name": "r²SCAN+U (U = 3 eV on W)", "program": "dft", "known_error": "In our tests on 74 crystals, none a known magnet or with a U, 83 quadrupole couplings lay typically 10% from the measured ones, but small ones can be far off, and in four salts with nearly degenerate d orbitals Fe's Mössbauer splittings were mostly 1.6 to 3 times too large."}, "notes": ["The gradients are for atoms at rest. Vzz is the tensor's principal value of largest size. A coupling is the size of eQVzz/h, for the isotope's tabulated quadrupole moment Q (Stone, IAEA, INDC(NDS)-0833, 2021). A site's number counts its element's sites in the structure's order.", "Spin–orbit coupling is left out, which can move the gradients at and beside Hf and W. In our tests it moved some heavy elements' by next to nothing, and Bi's in Bi₂Se₃ by over half.", "We haven't compared a gradient at W with measurement, so the known error doesn't cover it.", "The gradients are those of the magnetic state, whose order, uneven filling of the orbitals or slight distortion can give a site a gradient or an asymmetry that the structure's symmetry forbids. Where it makes a site's atoms differ, the largest is given. An NQR line leaves out the hyperfine field of that order, which would split it.", "The remaining notes are on the crystal's structure and ground state.", "The gap in r²SCAN+U may be too narrow, but a U on Mo or W can also open a gap in a crystal that is really a metal.", "The magnetic orders were compared without spin–orbit coupling, which is strong on W, and can change which is lowest.", "r²SCAN+U can choose the wrong magnetic order, or give one to a crystal that really has none."], "caution": "Some of these results are doubtful; see the notes after them.", "values": {"sites": {"Hf": {"Vzz_1e21_V_per_m2": 16.6, "asymmetry": 0.11, "isotope": "177Hf", "quadrupole_coupling_size_MHz": 1356, "highest_NQR_line_MHz": 290}, "W": {"Vzz_1e21_V_per_m2": -34.7, "asymmetry": 0.99}, "O1": {"Vzz_1e21_V_per_m2": 3.35, "asymmetry": 0.09, "Vzz_axis": "along a (towards a neighbouring W)", "isotope": "17O", "quadrupole_coupling_size_MHz": 2.08, "highest_NQR_line_MHz": 0.622}, "O2": {"Vzz_1e21_V_per_m2": -3.9, "asymmetry": 0.69, "Vzz_axis": "along a", "isotope": "17O", "quadrupole_coupling_size_MHz": 2.41, "highest_NQR_line_MHz": 0.672}}}, "structure": {"cell": {"a": 6.707, "b": 6.792, "c": 3.211}, "sites": [["Hf", "2a", 0, 0, 0], ["W", "2c", 0.5, 0, 0.5], ["O", "4h", 0.1996, 0, 0.5], ["O", "4i", 0, 0.3049, 0]], "relaxed_in": "r²SCAN+U (U = 3 eV on W)", "starting_structure": "a calculated one from the Alexandria database"}, "ground_state": {"method": "r²SCAN+U", "program": "dft", "energy_above_hull_meV_per_atom": 67, "magnetic_order": "antiferromagnetic"}, "notes_on_the_results": {"notes": ["By Löwdin's projections, O1's p orbital along the axis of Vzz holds 1.62 electrons, and the two across it 1.70 each on average; O2's p orbital along the axis of Vzz holds 1.74 electrons, and the two across it 1.65 each on average. These counts move charge from anions to cations, so they compare only between sites with like neighbours, and to about 0.03 electron. In our tests an imbalance of under 0.2 electron followed the gradient poorly.", "Where the asymmetry is near 1, Vzz's sign and axis say little.", "The remaining notes are on the crystal's structure and ground state.", "The electrons with a U may settle in several states, and this is the lowest that a search found in this cell.", "A U works against bonds between atoms of Mo or W, and favours moments in their place: in our tests with r²SCAN, it removed the pairs of MoO₂'s measured structure, and took the real La₂Mo₂O₇ from 9 to 67 meV per atom above the hull. Here such atoms have moments and lie near enough to bond, so those moments, the structure and any gap may be false, and the crystal may seem more stable than it is."]}, "run_times": {"this_property": ["r²SCAN+U single point with electric field gradients (12 atoms, 672 k-points, spin-polarised): 46 s on 16 vCPUs (AMD EPYC).", "r²SCAN+U single point (12 atoms, 672 k-points, spin-polarised): 50 s on 16 vCPUs (AMD EPYC).", "Together these used 26 vCPU-minutes."]}}